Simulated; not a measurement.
{"formula": "Ni2FeS4", "space_group": "Fd-3m", "property": "magnetocrystalline anisotropy and orbital moments", "method": {"name": "r²SCAN with spin–orbit coupling, by second variation with a local stand-in for r²SCAN's exchange–correlation kernel in the spins' response", "program": "dft", "known_error": "We haven't tested its orbital moments against measurements."}, "notes": ["In the calculated order, spins are parallel out to 3.41 Å, and opposed in all of the Fe–Ni pairs at 4.00 Å and in none of the Fe–Fe pairs at 4.17 Å. The real crystal's pattern can be another.", "Orbital moments are means over a site's atoms, within atomic spheres, in second variation, and positive where parallel to the atom's spin.", "The finest k-mesh has 216 points, with 128 empty bands and a smearing of 0.1 eV.", "The remaining notes are on the crystal's structure and ground state.", "Without a U, r²SCAN can turn an insulating sulfide or selenide with moments into a metal, as r²SCAN did GaV₄S₈ in our tests, though most such metals had no gap in HSE06 either.", "r²SCAN can give a metal moments that are too large, or that the real one lacks, and can choose the wrong order."], "values": {"anisotropy_constant_MJ_per_m3": null, "spin_magnetisation_T": 0.19, "orbital_moments_μB": {"spins along a": {"Ni": 0.045, "Fe": 0.037}}}, "structure": {"origin_choice": 2, "cell": {"a": 9.639}, "sites": [["Ni", "16c", 0, 0, 0], ["Fe", "8b", 0.375, 0.375, 0.375], ["S", "32e", 0.2408, 0.2408, 0.2408]], "relaxed_in": "r²SCAN", "starting_structure": "a calculated one from the Alexandria database"}, "ground_state": {"method": "r²SCAN", "program": "dft", "energy_above_hull_meV_per_atom": 0, "magnetic_order": "ferrimagnetic"}, "notes_on_the_results": {"notes": ["Spin–orbit coupling is added to the collinear state by second variation. In r²SCAN the spin moments within atomic spheres are Ni −0.86, Fe 3.18 μB.", "The crystal and its order are cubic, so to second order in the coupling no direction is favoured. The fourth-order constant that is left isn't calculated. In a metal it is usually some hundredths of a MJ/m³, but can be much more where an atom has a large orbital moment."]}, "run_times": {"this_property": ["r²SCAN single point with force-theorem magnetic anisotropy (14 atoms, 6×6×6 k-mesh, spin-polarised): 54 s on 4 vCPUs (AMD EPYC)."]}}